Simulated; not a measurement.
{"formula": "RbCoIrS3", "space_group": "P2_1/m", "property": "electric field gradients and quadrupole couplings", "method": {"name": "r²SCAN", "program": "dft", "known_error": "These runs use the DFT code's usual PAW data, as the ground state did."}, "notes": ["The gradients are for atoms at rest. Vzz is the tensor's principal value of largest size. A coupling is the size of eQVzz/h, for the isotope's tabulated quadrupole moment Q (Stone, IAEA, INDC(NDS)-0833, 2021). A site's number counts its element's sites in the structure's order.", "Spin–orbit coupling is left out, which can move the gradients at and beside Ir. In our tests it moved some heavy elements' by next to nothing, and Bi's in Bi₂Se₃ by over half.", "The gradients are those of the magnetic state, whose order, uneven filling of the orbitals or slight distortion can give a site a gradient or an asymmetry that the structure's symmetry forbids. Where it makes a site's atoms differ, the largest is given. An NQR line leaves out the hyperfine field of that order, which would split it.", "The remaining notes are on the crystal's structure and ground state.", "r²SCAN's large moments can open a gap in a chalcogenide or pnictide of Fe, Co or Ni that is really a metal, as FeSe is, though a real gap may also be over twice as wide.", "r²SCAN can choose the wrong magnetic order, or give one to a crystal that really has none."], "caution": "Some of these results are doubtful; see the notes after them.", "values": {"sites": {"Rb": {"Vzz_1e21_V_per_m2": -4.76, "asymmetry": 0.64, "isotope": "87Rb", "quadrupole_coupling_size_MHz": 15.4, "highest_NQR_line_MHz": 8.19}, "Co": {"Vzz_1e21_V_per_m2": -5.05, "asymmetry": 0.33, "isotope": "59Co", "quadrupole_coupling_size_MHz": 51.3, "highest_NQR_line_MHz": 10.9}, "Ir": {"Vzz_1e21_V_per_m2": 4.22, "asymmetry": 0.91, "Vzz_axis": "at 36° to its shortest bond (to S)", "isotope": "191Ir", "quadrupole_coupling_size_MHz": 83.3, "highest_NQR_line_MHz": 47.1}, "S1": {"Vzz_1e21_V_per_m2": -6.4, "asymmetry": 0.92, "isotope": "33S", "quadrupole_coupling_size_MHz": 10.7, "highest_NQR_line_MHz": 6.07}, "S2": {"Vzz_1e21_V_per_m2": -7.7, "asymmetry": 0.05, "isotope": "33S", "quadrupole_coupling_size_MHz": 12.9, "highest_NQR_line_MHz": 6.46}, "S3": {"Vzz_1e21_V_per_m2": 5.52, "asymmetry": 0.98, "isotope": "33S", "quadrupole_coupling_size_MHz": 9.26, "highest_NQR_line_MHz": 5.32}}}, "structure": {"cell": {"a": 8.271, "b": 3.659, "c": 9.37, "beta": 115.45}, "sites": [["Rb", "2e", 0.2399, 0.25, 0.2581], ["Co", "2e", 0.0854, 0.25, 0.6017], ["Ir", "2e", 0.6739, 0.25, 0.1537], ["S", "2e", 0.1341, 0.25, 0.8553], ["S", "2e", 0.523, 0.25, 0.8743], ["S", "2e", 0.7761, 0.25, 0.4417]], "relaxed_in": "r²SCAN", "starting_structure": "a calculated one from the Alexandria database"}, "ground_state": {"method": "r²SCAN", "program": "dft", "energy_above_hull_meV_per_atom": 20, "magnetic_order": "antiferromagnetic"}, "notes_on_the_results": {"notes": ["By Löwdin's projections in the DFT code, Ir's d orbitals hold 7.83 electrons, and dxy + dx²−y² − (dxz + dyz)/2 − dz² is 0.00, with z along the axis of Vzz. These counts move charge from anions to cations, so they compare only between sites with like neighbours, and to about 0.03 electron. A positive imbalance makes Vzz more positive, but uneven p orbitals, which aren't counted, often outweigh it.", "The gradient at Ir is less sure than the known error says.", "Where the asymmetry is near 1, Vzz's sign and axis say little.", "The remaining notes are on the crystal's structure and ground state.", "In its magnetic order, a distortion strains the crystal by up to 0.9% and shifts atoms by up to 0.07 Å, which is averaged out in the structure that is given."]}, "run_times": {"this_property": ["r²SCAN single point with electric field gradients (24 atoms, 96 k-points, spin-polarised): 2.1 min on 16 vCPUs (Intel Xeon).", "r²SCAN single point (24 atoms, 96 k-points, spin-polarised): 2.4 min on 16 vCPUs (Intel Xeon).", "Together these used 72 vCPU-minutes."]}}